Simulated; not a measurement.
{"formula": "Zr3Cu3Al2", "space_group": "P6_3/mcm", "property": "orbital make-up of the electronic states", "method": {"name": "r²SCAN, with Löwdin's projections of the states", "program": "our DFT code", "known_error": "In our tests on 61 crystals, our DFT code and VASP agreed within 0.05 eV on a centre and 1 point on a share nine times in ten, but another choice of orbitals often changes a share by 10 to 60% of itself, and typically moves a centre by 0.1 eV, or by 0.3 for an early metal's d and 0.7 for a metal's p."}, "notes": ["Our DFT code projects the states on free atoms' orbitals, made orthogonal by Löwdin's method, and our own script averages over energy, so counts and shares are approximate.", "A shell's centre is the mean energy of the middle 80% of its filled states, over all its element's atoms, and its marks are the means around their 10% and 90% points. Its count includes its share of the bonds, so a formally empty shell has one too.", "Energies are from the Fermi level, and states are counted down to −12 eV, or −17 for Zr 4d and Al 3p. A shell may have gaps between its marks, so its centre is a mean and needn't be a level. Weight in a distant band can pull a mark far out, and the centre too.", "Densities of states are of both spins, and are converged to about 5%, except beside narrow peaks and in dips. Those at the Fermi level are averaged over about 0.1 eV, so beside a steep edge they take in its tail.", "The rest of the states lies in shells that aren't named, such as most elements' outer s, or in no orbital, as between the atoms. Most metals' empty p shells aren't projected on, so their neighbours' counts and shares take in part of that weight."], "values": {"filled_shells": {"Zr 4d": {"electrons_per_atom": 3.1, "centre_eV": -1.93, "lower_mark_eV": -4.7, "upper_mark_eV": -0.3}, "Cu 3d": {"electrons_per_atom": 9.6, "centre_eV": -3.86, "lower_mark_eV": -4.5, "upper_mark_eV": -3.0}, "Al 3p": {"electrons_per_atom": 2.6, "centre_eV": -3.59, "lower_mark_eV": -6.8, "upper_mark_eV": -0.8}}, "states_at_the_fermi_level_per_eV_per_atom": 0.72, "mean_states_per_eV_per_atom_in_ranges_from_the_fermi_level": {"−1.5 to 0 eV": 0.62, "−0.3 to 0 eV": 0.7, "0 to 0.3 eV": 0.57, "0 to 1.5 eV": 0.7}, "shares_at_the_fermi_level_percent": {"Zr 4d": 65, "Al 3p": 13, "Cu 3d": 10, "the rest": 12}, "states_at_the_fermi_level_per_eV_per_atom_of_its_element": {"Zr 4d": 1.25, "Cu 3d": 0.19, "Al 3p": 0.38}}, "structure": {"cell": {"a": 7.705, "c": 5.194}, "sites": [["Zr", "6g", 0.2541, 0, 0.25], ["Cu", "6g", 0.596, 0, 0.25], ["Al", "4d", "1/3", "2/3", 0]], "relaxed_in": "r²SCAN", "starting_structure": "a calculated one from the Alexandria database"}, "ground_state": {"method": "r²SCAN", "program": "our DFT code", "energy_above_hull_meV_per_atom": 92, "magnetic_order": "none"}, "notes_on_the_results": {"notes": ["Within 1.5 eV of the Fermi level the density of states, per eV and atom and averaged over about 0.1 eV, is highest (1.01) at +1.15 eV. Within 1.5 eV of the Fermi level it is lowest (0.48) at −1.20 eV."]}, "run_times": {"this_property": ["Our DFT code, r²SCAN single point with density of states (16 atoms, 252 k-points, 1,300-point k-mesh for the density of states): 47 s on 16 vCPUs (Intel Xeon)."]}}